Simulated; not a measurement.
{"formula": "In11S16", "space_group": "P-4m2", "property": "relaxed structure and formation energy", "method": {"name": "r²SCAN", "program": "dft", "known_error": "On compounds other than oxides and halides in our tests, it missed measured formation enthalpies by 0.06 eV per atom and volumes by 1.6% on average. Its competing phases and elements may have used any of our builds. Put on one zero, their energies agreed within 0.13 meV per atom in nine of ten, but about one magnetic run in fifty ended in another state."}, "notes": ["A learned potential took the relaxation's first steps, and DFT finished it. No distortion of lower symmetry was looked for, except any that an order of spins or orbitals brings, so the crystal may be unstable against one.", "The hull is built from a list of measured and predicted phases of these elements, in the same method. Most of those were relaxed by a learned potential and then loosely by DFT, which in a few left the potential's cell as it was.", "The states at the Fermi level are averaged over about 0.1 eV.", "A label such as In1 counts that element's sites, in the structure's order.", "The formation energy is relative to tetragonal In and orthorhombic S₈.", "Our list of phases has no other structure of this formula, so none was compared.", "The relaxed crystal is itself among the listed phases, one from the Materials Project."], "structure": {"cell": {"a": 7.713, "c": 10.911}, "sites": [["In", "1a", 0, 0, 0], ["In", "2g", 0, 0.5, 0.2553], ["In", "4j", 0.2677, 0, 0.3772], ["In", "4k", 0.2529, 0.5, 0.8664], ["S", "4j", 0.2258, 0, 0.6183], ["S", "4j", 0.2638, 0, 0.1297], ["S", "4k", 0.2384, 0.5, 0.6347], ["S", "4k", 0.2634, 0.5, 0.1121]], "relaxed_in": "r²SCAN", "before_relaxation": {"source": "a calculated one from the Materials Project", "space_group": "P-4m2", "cell": {"a": 7.708, "c": 10.918}, "sites": [["In", "1a", 0, 0, 0], ["In", "2g", 0, 0.5, 0.2555], ["In", "4j", 0.2682, 0, 0.3776], ["In", "4k", 0.2529, 0.5, 0.8661], ["S", "4j", 0.2262, 0, 0.6183], ["S", "4j", 0.2635, 0, 0.1301], ["S", "4k", 0.2391, 0.5, 0.6342], ["S", "4k", 0.2631, 0.5, 0.1123]]}}, "values": {"formation_energy_eV_per_atom": -0.744, "energy_above_hull_meV_per_atom": 18, "cohesive_energy_eV_per_atom": 3.47, "band_gap_eV": 0.0, "states_at_fermi_level_per_eV_per_atom": 0.14, "unenhanced_sommerfeld_coefficient_mJ_per_K2_per_mol_of_atoms": 0.33, "density_g_per_cm3": 4.54, "volume_Å3_per_atom": 24.04, "magnetic_order": "none", "dimensions_of_bonding": 3, "is_polar": false, "nearest_neighbours_Å": {"In–S": 2.48}, "neighbours": {"In1": "4 S at 2.48 Å [InS₄ tetrahedron]", "In2": "4 S (2 at 2.53 and 2 at 2.56 Å) [InS₄ tetrahedron, angles 105 to 114°]", "In3 and In4": "6 S at 2.53 to 2.70 Å [InS₆ octahedron, angles 80 to 98°]", "S1, S2 and S4": "4 In at 2.48 to 2.70 Å", "S3": "3 In (1 at 2.53 and 2 at 2.57 Å)"}, "shortest_distances_of_other_pairs_Å": {"In–In": 3.58}, "lowest_mixture_of_other_formulas": [{"formula": "In2S3", "space_group": "I4_1/amd", "share_of_atoms": 0.926, "formation_energy_eV_per_atom": -0.767, "structure_is_from": "the Materials Project"}, {"formula": "InS", "space_group": "P6_3/mmc", "share_of_atoms": 0.074, "formation_energy_eV_per_atom": -0.707, "structure_is_by_analogy": true}], "energy_above_that_mixture_meV_per_atom": 18}, "notes_on_the_results": {"notes": ["Through their 4 S, In1 and In2 each share corners with 12 In (In–S–In 116 to 126°). Through its 6 S, In3 shares edges with 6 In, and corners with 4 In (In–S–In 116 to 125°). Through its 6 S, In4 shares edges with 6 In, and corners with 5 In (In–S–In 119 to 126°).", "The InS in the mixture lies 5 meV per atom below a measured form, which is in space group Pnnm (COD 1540925).", "No moments survive from a start with parallel spins.", "Its Fermi level lies about 1.3 eV above a gap of about 0.8 eV, with 1 electron between them for every 27 atoms."]}, "run_times": {"relaxation_and_ground_state": ["The learned potential PET-MAD, first guess at the structure, which DFT may not use (27 atoms): 7 s on 4 vCPUs (Intel Xeon).", "r²SCAN single point, 2 runs (27 atoms): 26 s (64 k-points, light settings) and 49 s (3×3×3 k-mesh, spin-polarised) on 4 vCPUs (AMD EPYC).", "r²SCAN single point, 2 runs (27 atoms): 24 s (64 k-points, spin-polarised, light settings) and 29 s (150 k-points) on 16 vCPUs (AMD EPYC).", "r²SCAN relaxation (27 atoms, 64 k-points, 7 steps): 34 s on 16 vCPUs (AMD EPYC).", "r²SCAN single point (27 atoms, 150 k-points, spin-polarised): 38 s on 16 vCPUs (AMD EPYC).", "r²SCAN single point with band energies (27 atoms, 72 k-points, bands at 61 k-points): 46 s on 16 vCPUs (AMD EPYC).", "Together these used 51 vCPU-minutes."]}}